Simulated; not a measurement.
{"formula": "KNa2MnCl6", "space_group": "P1", "property": "effective masses", "method": {"name": "r²SCAN+U+rVV10 without spin–orbit coupling or phonons, as the bare bands' conductivity masses, averaged over each edge's carriers at 300 K", "program": "The DFT code and BoltzTraP2 26.3.1"}, "notes": ["A carrier's mass is the harmonic mean over directions.", "The distance to the next band is the least at one k-point, among the states within 0.1 eV of the edge.", "A density-of-states mass is that of one band with both spins which would hold as many carriers.", "The moments are held in their order, which a real crystal may have lost at 300 K. Another order, even of nearly the same energy, can halve or double a heavy mass.", "Values are capped at 50 mₑ. A heavier mass is only rough, and the interpolation's noise can make it far too light.", "These masses can depend strongly on the U, and with the same U two codes differed by a quarter in one of our tests. Real carriers in such a crystal may hop as small polarons, which are left out.", "Coordinates of k are in the reciprocal axes of the conventional cell.", "The remaining notes are on the crystal's structure and ground state.", "In our tests on five chlorides and bromides, the gap in r²SCAN with a U was up to 1.5 eV too narrow.", "r²SCAN+U+rVV10 can choose the wrong magnetic order, or give one to a crystal that really has none."], "caution": "Some of these results are doubtful; see the notes after them.", "values": {"electron_mass_mₑ": 16, "electron_masses_by_direction_mₑ": {"at 27° from [10−1]": 9.2, "at 9° from [011]": 16, "at 20° from [1−11]": "over 50"}, "electron_density_of_states_mass_mₑ": 7.8, "effective_density_of_conduction_states_at_300_K_per_cm3": 5.5e+20, "conduction_bottom_at": "zone-boundary point k = (0.5, 0.5, 0)", "distance_to_the_next_conduction_band_of_its_spin_eV": 4.62, "distance_to_the_conduction_bottom_of_the_other_spin_eV": 2.7, "hole_mass_mₑ": 15, "hole_masses_by_direction_mₑ": {"at 16° from [1−11]": 6.8, "at 14° from [1−1−1]": 28, "at 11° from [11−1]": "over 50"}, "hole_density_of_states_mass_mₑ": 10, "effective_density_of_valence_states_at_300_K_per_cm3": 8.4e+20, "valence_top_at": "zone-boundary point k = (0, 0, 0.5)", "distance_to_the_next_valence_band_of_its_spin_eV": 0.4, "distance_to_the_valence_top_of_the_other_spin_eV": 0.45}, "structure": {"cell": {"a": 6.749, "b": 6.801, "c": 7.25, "alpha": 65.34, "beta": 62.36, "gamma": 63.17}, "sites": [["K", "1a", 0, 0, 0], ["Na", "1a", 0.2816, 0.285, 0.1371], ["Na", "1a", 0.8129, 0.8172, 0.5836], ["Mn", "1a", 0.4799, 0.4886, 0.5508], ["Cl", "1a", 0.1113, 0.441, 0.777], ["Cl", "1a", 0.2454, 0.8591, 0.3277], ["Cl", "1a", 0.4347, 0.6662, 0.7871], ["Cl", "1a", 0.5543, 0.2654, 0.3395], ["Cl", "1a", 0.6543, 0.1144, 0.8038], ["Cl", "1a", 0.8351, 0.5678, 0.3342]], "relaxed_in": "r²SCAN+U+rVV10 (U = 1.7 eV on Mn)", "starting_structure": "a calculated one from the Alexandria database"}, "ground_state": {"method": "r²SCAN+U+rVV10", "program": "dft", "energy_above_hull_meV_per_atom": 69, "magnetic_order": "ferromagnetic", "kind_of_order_is_decided_in_this_method": false}, "notes_on_the_results": {"notes": ["Electrons, whose edge lies at the zone-boundary point k = (0.5, 0.5, 0): 9.17 mₑ at 27° from [10−1], 15.5 at 9° from [011] and 53 at 20° from [1−11], with a harmonic mean of 15.6. Their density-of-states mass, that of one band with both spins which would hold as many carriers as all their valleys do, is 7.81 mₑ. At the edge's own wavevector, the next band of its spin lies 6.28 eV higher. Among the states within 0.1 eV of the edge, that vertical distance falls to about 4.62 eV. The other spin's edge lies about 2.70 eV higher.", "Holes, whose edge lies at the zone-boundary point k = (0, 0, 0.5): 6.77 mₑ at 16° from [1−11], 27.6 at 14° from [1−1−1] and 60 at 11° from [11−1], with a harmonic mean of 15.0. Their density-of-states mass, that of one band with both spins which would hold as many carriers as all their valleys do, is 10.4 mₑ. At the edge's own wavevector, the next band of its spin lies 0.64 eV lower. Among the states within 0.1 eV of the edge, that vertical distance falls to about 0.40 eV. The other spin's edge lies about 0.45 eV lower.", "The gap of these bands, 0.70 eV, is well under HSE06's, 1.80, but HSE06 can overstate the gaps of such compounds, so either may be the nearer.", "The remaining notes are on the crystal's structure and ground state.", "The magnetic order is undecided, since the lowest states are too close to rank with confidence."], "on_the_method": {"known_error": "We have no test on magnets or on bands as narrow as its electrons' and holes', whose masses depend strongly on the functional and the U, and whose real carriers often hop as small polarons."}}, "run_times": {"this_property": ["r²SCAN+U+rVV10 single point with band energies, 5 runs (10 atoms, 180 k-points, spin-polarised): from 33 s (bands at 112 k-points) to 1.8 min (bands at 312 k-points) on 16 vCPUs (Intel Xeon), summing to 5.5 min.", "BoltzTraP2, band interpolation and Boltzmann transport (10 atoms, 4 bands, 384 irreducible k-points): 3 s on 4 vCPUs (AMD EPYC).", "Together these used 88 vCPU-minutes."]}}